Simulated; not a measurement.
{"formula": "Ga4GeSb2Te", "space_group": "I-42m", "property": "point defect", "of": {"defect": "Te vacancy"}, "method": {"name": "HSE06 supercell at one k-point, with the atoms held where r²SCAN+rVV10 left them after a search in PBEsol, and corrected for its size", "program": "VASP 6.6.1, with our DFT code for the band gap and the permittivities, our DFT code for the step to the valence-band top, and pydefect 0.10.1 for the correction", "known_error": "Seven anion vacancies' levels were 0.5 eV from measured ones on average. Any check of this hybrid's levels against measurement, here or in the notes, used r²SCAN's step from the supercell's highest filled level to the valence-band top. None was repeated with the hybrid's own step, which is used here. That step is calculated in our DFT code, and is taken to be the same in VASP."}, "notes": ["Charges from +2 to −4 were calculated, in a supercell of 48 atoms whose images lie 11.3 Å apart. There, at one mean-value k-point, away from Γ, VASP relaxed 24 defect structures with PBEsol, and then, with r²SCAN+rVV10, the best at each charge that the defect held. A relaxation stops, often at its first step in the second functional, once it is predicted to gain under 4 meV more in the first or 8 meV in the second, and that gain is counted. One that runs out of steps may have up to 50 meV left. The size correction (after Kumagai and Oba) uses a static permittivity of 16.1 to 16.5 by axis.", "The remaining notes are on the crystal's structure and ground state.", "The ground state's two gaps alone don't show whether spin–orbit coupling has inverted the bands.", "Without spin–orbit coupling, a narrow gap in r²SCAN+rVV10 of a compound of Sb, Te, Hg or Tl can be too wide as well as too narrow.", "With spin–orbit coupling a gap in r²SCAN+rVV10 is usually too narrow, unless the bands are inverted, so it needn't be nearer the real one than the gap without."], "caution": "Some of these results are doubtful; see the notes after them.", "values": {"host_band_gap_eV": 0.91, "stable_charges": null, "transition_levels": [{"charges": "+2/0", "above_valence_band_eV": 0.26, "below_conduction_band_eV": 0.65}, {"charges": "0/-2", "above_valence_band_eV": null, "below_conduction_band_eV": null}]}, "structure": {"cell": {"a": 6.022, "c": 12.047}, "sites": [["Ga", "8i", 0.228, 0.228, 0.1223], ["Ge", "2a", 0, 0, 0], ["Sb", "4d", 0, 0.5, 0.25], ["Te", "2b", 0, 0, 0.5]], "relaxed_in": "r²SCAN+rVV10", "starting_structure": "a calculated one, made by putting other elements into a structure from the Materials Project or the Crystallography Open Database and relaxing it with the learned potential PET-OMat"}, "ground_state": {"method": "r²SCAN+rVV10", "program": "our DFT code", "energy_above_hull_meV_per_atom": 5, "magnetic_order": "none"}, "notes_on_the_results": {"notes": ["VASP then ran HSE06 on seven of the defect's structures and on the perfect cell, with the atoms held. Those are the states that were stable in r²SCAN or might become so, and the hybrid hasn't tested any other charge. The valence-band top is the perfect cell's highest level, moved by HSE06's own step from its k-point to the true top, and the gap of 0.9 eV is HSE06's by our DFT code. These values leave out spin–orbit coupling, which narrows the ground state's gap by 0.19 eV. The step from the perfect cell's highest filled level to the valence-band top is 0.52 eV, by two HSE06 runs in our DFT code on r²SCAN+rVV10's structures: the perfect supercell at its one k-point, and the crystal's own cell on a k-mesh. Having only one k-point shifts that level, usually downwards through the exact exchange, and counting the step from it cancels that error.", "The study in r²SCAN has these doubts. A charge more negative than −2 would be unusual for this defect, and isn't counted. With the Fermi level at the conduction-band bottom, Sb on Te's site and a distant vacancy of Sb together cost 0.6 eV less, so there this vacancy may turn into such a pair. Whether a charge more negative than 0 is stable isn't known, since that turns on an energy that this method can't give. The hybrid ran only on its structures, so a level beside a charge of −3 isn't settled here either.", "The level (+2/0) lies 0.26 eV above the valence-band top and 0.65 eV below the conduction-band bottom. It takes more than one electron at once (negative U), and there the charge +1 lies 0.13 eV higher.", "At a charge of +2, its 4 nearest Ga (at first 2.75 Å away) move about 0.4 Å outwards. At a charge of 0, its 4 nearest Ga (at first 2.75 Å away) move by up to 0.4 Å outwards and 0.7 Å inwards. At a charge of −2, one Ga atom nearby moves 1.8 Å towards the site, and then has 2 Ga at 2.59 Å and 1 Ge at 2.62 Å. At a charge of −3, with one unpaired electron and 35% of the atoms' spin on one Ge, one Ga atom nearby moves 3.1 Å, into the empty site, and then has 3 Ga at 2.44 to 2.47 Å.", "That near the valence-band top, and at so high a charge, (+2/0) may not lie in the gap at all, given the error of the correction for the cell's size. At a charge of −3 the defect has more electrons than its kind usually holds. The extra electrons may be trapped on the host's atoms beside it, and no run shows whether they would be lower if trapped far away.", "At a charge of −3 it has in effect become Ga on Te's site beside a vacancy of Ga. No barrier to that change was calculated, so a plain vacancy may persist, with other levels. Only the nearest neighbours are listed, so longer bonds may be left out.", "Separate calculations, on this crystal or similar ones, suggest that, at a charge of −3 or −4, the vacancy may have a lower structure than this search found. So the values that this is estimated to change most aren't given, and others may be off by some tenths of an eV. The other values and notes are for the structures that were found, which may persist behind a barrier that wasn't calculated."]}, "run_times": {"this_property": ["Our DFT code, r²SCAN single point, 2 runs (8 atoms): 8 s (75 k-points) and 9 s (200 k-points) on 4 vCPUs (Intel Xeon).", "Our DFT code, r²SCAN single point with band energies, 3 runs (8 atoms, 5×5×5 k-mesh): from 9 s (bands at 4 k-points) to 20 s (bands at 70 k-points) on 4 vCPUs (Intel Xeon), summing to 39 s.", "Our DFT code, HSE06 single point with band energies (8 atoms, 75 k-points, bands at 1 k-point): 53 s on 16 vCPUs (AMD EPYC).", "Our DFT code, r²SCAN DFPT Γ-point phonons, permittivity and Born charges with their ground state (8 atoms, 200 k-points, further k-points of its own for the field's response): 2.4 min on 16 vCPUs (Intel Xeon).", "pydefect, finite-size charge corrections, 32 runs: 2 to 3 s each on 4 vCPUs, summing to 71 s.", "Our DFT code, HSE06 single point of the perfect supercell for the step to the valence-band top (48 atoms, 1 k-point): 10 s on 16 vCPUs (Intel Xeon).", "Our DFT code, HSE06 single point with band edges for the step to the valence-band top (8 atoms, 100 k-points): 18 s on 16 vCPUs (Intel Xeon).", "Its runs, timed or not, include those on the perfect crystal, and the semilocal search for the defect's structures."]}}